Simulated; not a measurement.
{"formula": "AuScOSe", "space_group": "P222_1", "property": "Bader charges", "method": {"name": "r²SCAN, with Bader's analysis of the density", "program": "our DFT code", "known_error": "In our tests on over 100 crystals, our DFT code's and VASP's mean charges of an element differed by 0.01 e in the median, and by about 0.3 e at most, in perchlorates, where our DFT code's match a calculation with all the electrons."}, "notes": ["Sites are numbered by element in the order of the structure's list, and are given only where an element's atoms differ by 0.05 e or more.", "A Bader charge is not an oxidation state: in a salt it's usually smaller, and in an alloy it also counts how the atoms share the space.", "Our own script averages the atoms' charges, and gives any maximum of the density on a bond between two like atoms of a non-metal or metalloid to those atoms.", "The values leave out spin–orbit coupling.", "The remaining notes are on the crystal's structure and ground state.", "In our tests on compounds of Rh, Ir, Pd, Pt or Au with oxygen or a halogen, the gap in r²SCAN was typically 30 to 50% narrower than HSE06's, which may itself be too wide."], "values": {"mean_charges_e": {"Au": -0.08, "Sc": 2.02, "O": -1.37, "Se": -0.57}, "charges_of_unlike_sites_e": {"Au1": 0.06, "Au2": -0.21}, "mean_basin_volumes_Å3": {"Au": 30.2, "Sc": 9.6, "O": 13.2, "Se": 26.3}}, "structure": {"cell": {"a": 5.471, "b": 10.608, "c": 5.463}, "sites": [["Au", "2a", 0.333, 0, 0], ["Au", "2c", 0, 0.2347, 0.25], ["Sc", "2c", 0, 0.5842, 0.25], ["Sc", "2d", 0.5, 0.4145, 0.25], ["O", "2b", 0.2469, 0.5, 0], ["O", "2b", 0.7471, 0.5, 0], ["Se", "4e", 0.3123, 0.2266, 0.9472]], "relaxed_in": "r²SCAN", "starting_structure": "a calculated one from the Open Quantum Materials Database"}, "ground_state": {"method": "r²SCAN", "program": "our DFT code", "energy_above_hull_meV_per_atom": 104, "magnetic_order": "none"}, "notes_on_the_results": {"notes": ["The remaining notes are on the crystal's structure and ground state.", "The crystal's relaxation began in space group P2_1 with 16 atoms in the primitive cell, and ended within 0.03 Å of the higher symmetry of space group P222_1."]}, "run_times": {"this_property": ["Our DFT code, r²SCAN single point with Bader charges (16 atoms, 140 k-points): 20 s on 16 vCPUs (AMD EPYC)."]}}